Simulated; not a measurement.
{"formula": "La4SbP2Se", "space_group": "P2/m", "property": "Mössbauer parameters", "of": {"nucleus": "121Sb"}, "method": {"name": "r²SCAN+rVV10", "program": "dft", "known_error": "In our tests its isomer shifts missed 16 measured ones by 0.5 mm/s on average, and its quadrupole couplings missed 83 measured ones of various elements, three of them Sb's, by 10% in the median."}, "notes": ["The parameters are for atoms at rest. Velocities are for the γ ray of 37.13 keV. The coupling is eQVzz, for the ground level's tabulated quadrupole moment Q of −543 mb (Stone, IAEA, INDC(NDS)-0833, 2021).", "The isomer shift is against InSb, from the density at the nucleus by a straight line that is fitted to the measured shifts of 16 sites. In our tests that line put InSb itself at +0.47 mm/s, and not at zero. How well it ranks similar crystals hasn't been tested.", "Spin–orbit coupling is left out, which can move the gradients at and beside Sb. In our tests it moved some heavy elements' by next to nothing, and Bi's in Bi₂Se₃ by over half."], "caution": "Some of these results are doubtful; see the notes after them.", "structure": {"cell": {"a": 7.533, "b": 4.355, "c": 7.615, "beta": 109.3}, "sites": [["La", "2m", 0.247, 0, 0.7325], ["La", "2n", 0.2595, 0.5, 0.2683], ["Sb", "1a", 0, 0, 0], ["P", "1f", 0, 0.5, 0.5], ["P", "1g", 0.5, 0, 0.5], ["Se", "1e", 0.5, 0.5, 0]], "relaxed_in": "r²SCAN+rVV10", "starting_structure": "a calculated one from the Alexandria database"}, "values": {"sites": {"Sb": {"isomer_shift_mm_per_s": 1.02, "quadrupole_coupling_mm_per_s": -0.53, "Vzz_1e21_V_per_m2": 1.21, "asymmetry": 0.47, "Vzz_axis": "at 33° to its shortest bond (to La)"}}}, "ground_state": {"method": "r²SCAN+rVV10", "program": "dft", "energy_above_hull_meV_per_atom": 21, "magnetic_order": "none"}, "notes_on_the_results": {"notes": ["At Sb, a coarser mesh of k-points changes the quadrupole coupling by 0.05 mm/s.", "By Löwdin's projections, Sb's valence shell holds 1.51 s and 3.87 p electrons, of which the p orbital along the axis of Vzz holds 1.30 electrons, and the two across it 1.29 each on average. These counts move charge from anions to cations, so they compare only between sites with like neighbours, and to about 0.03 electron. In our tests an imbalance of under 0.2 electron followed the gradient poorly. In a few test crystals an s electron was worth about −19 mm/s of shift, and a p electron +1."]}, "run_times": {"this_property": ["r²SCAN+rVV10 single point with electric field gradients, 2 runs (8 atoms): 15 s (864 k-points) and 37 s (1,760 k-points) on 16 vCPUs (AMD EPYC).", "r²SCAN+rVV10 single point (8 atoms, 384 k-points): 42 s on 16 vCPUs (AMD EPYC).", "Together these used 25 vCPU-minutes."]}}